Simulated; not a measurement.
{"formula": "Y5Ru2Te2", "space_group": "Cmce", "property": "electric field gradients and quadrupole couplings", "method": {"name": "r²SCAN+rVV10", "program": "dft", "known_error": "In our tests on 74 crystals, 83 quadrupole couplings of various elements lay typically 10% from the measured ones, and within 25% four times in five, though small ones can be far off."}, "notes": ["The gradients are for atoms at rest. Vzz is the tensor's principal value of largest size. A coupling is the size of eQVzz/h, for the isotope's tabulated quadrupole moment Q (Stone, IAEA, INDC(NDS)-0833, 2021). A site's number counts its element's sites in the structure's order.", "Spin–orbit coupling is left out, which can move the gradients at and beside Te. In our tests it moved some heavy elements' by next to nothing, and Bi's in Bi₂Se₃ by over half."], "caution": "Some of these results are doubtful; see the notes after them.", "values": {"sites": {"Y1": {"Vzz_1e21_V_per_m2": 13.5, "asymmetry": 0.11}, "Y2": {"Vzz_1e21_V_per_m2": 3.91, "asymmetry": 0.55}, "Ru": {"Vzz_1e21_V_per_m2": 2.84, "asymmetry": 0.22, "Vzz_axis": "at 85° to its shortest bond (to Ru)", "isotope": "101Ru", "quadrupole_coupling_size_MHz": 31.6, "highest_NQR_line_MHz": 9.38}, "Te": {"Vzz_1e21_V_per_m2": 6.84, "asymmetry": 0.54}}}, "structure": {"cell": {"a": 15.705, "b": 7.731, "c": 7.66}, "sites": [["Y", "4a", 0, 0, 0], ["Y", "16g", 0.1191, 0.1712, 0.3311], ["Ru", "8f", 0, 0.1213, 0.6165], ["Te", "8d", 0.2114, 0, 0]], "relaxed_in": "r²SCAN+rVV10", "starting_structure": "a calculated one from the Alexandria database"}, "ground_state": {"method": "r²SCAN+rVV10", "program": "dft", "energy_above_hull_meV_per_atom": 20, "magnetic_order": "none"}, "notes_on_the_results": {"notes": ["By Löwdin's projections, Ru's d orbitals hold 7.54 electrons, and dxy + dx²−y² − (dxz + dyz)/2 − dz² is −0.05, with z along the axis of Vzz. These counts move charge from anions to cations, so they compare only between sites with like neighbours, and to about 0.03 electron. A positive imbalance makes Vzz more positive, but uneven p orbitals, which aren't counted, often outweigh it.", "At Y1, Y2 and Te, a coarser mesh of k-points may change the gradient by up to a quarter, or by 0.04 × 10²¹ V/m² where it is small.", "The remaining notes are on the crystal's structure and ground state.", "Learned potentials relaxed some other structures of this formula and put them higher, and DFT didn't calculate them, so one may still be lower."]}, "run_times": {"this_property": ["r²SCAN+rVV10 single point with electric field gradients, 2 runs (18 atoms): 17 s (200 k-points) and 19 s (432 k-points) on 16 vCPUs (AMD EPYC).", "r²SCAN+rVV10 single point (18 atoms, 200 k-points): 21 s on 16 vCPUs (AMD EPYC).", "Together these used 15 vCPU-minutes."]}}